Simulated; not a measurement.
{"formula": "SrPd2Zn4", "space_group": "P4_2/mnm", "property": "electric field gradients and quadrupole couplings", "method": {"name": "r²SCAN", "program": "our DFT code", "known_error": "In our tests on 74 crystals, 83 quadrupole couplings of various elements lay typically 10% from the measured ones, and within 25% four times in five, though small ones can be far off."}, "notes": ["The gradients are for atoms at rest. Vzz is the tensor's principal value of largest size. A coupling is the size of eQVzz/h, for the isotope's tabulated quadrupole moment Q (Stone, IAEA, INDC(NDS)-0833, 2021).", "The gradient at Pd is what is left of large parts that cancel. In our repeats of gradients over 0.3 × 10²¹ V/m² that passed our other checks, our DFT code's and VASP's sizes differed by over a quarter at 3 of 36 sites of Pd and 12 of 55 of Pt."], "caution": "Some of these results are doubtful; see the notes after them.", "structure": {"cell": {"a": 7.713, "c": 4.142}, "sites": [["Sr", "2a", 0, 0, 0], ["Pd", "4f", 0.2751, 0.2751, 0], ["Zn", "8i", 0.1454, 0.591, 0]], "relaxed_in": "r²SCAN", "starting_structure": "a calculated one from the Alexandria database"}, "values": {"sites": {"Sr": {"Vzz_1e21_V_per_m2": -4.24, "asymmetry": 0.81, "isotope": "87Sr", "quadrupole_coupling_size_MHz": 31.3, "highest_NQR_line_MHz": 4.92}, "Pd": {"Vzz_1e21_V_per_m2": 12.1, "asymmetry": 0.3, "isotope": "105Pd", "quadrupole_coupling_size_MHz": 194, "highest_NQR_line_MHz": 57.1}, "Zn": {"Vzz_1e21_V_per_m2": 4.77, "asymmetry": 0.31, "Vzz_axis": "at right angles to c", "isotope": "67Zn", "quadrupole_coupling_size_MHz": 14.1, "highest_NQR_line_MHz": 4.14}}}, "ground_state": {"method": "r²SCAN", "program": "our DFT code", "energy_above_hull_meV_per_atom": 6, "magnetic_order": "none"}, "notes_on_the_results": {"notes": ["At Sr and Pd, a coarser mesh of k-points may change the gradient by up to a quarter, or by 0.04 × 10²¹ V/m² where it is small.", "Where the asymmetry is near 1, Vzz's sign and axis say little."]}, "run_times": {"this_property": ["Our DFT code, r²SCAN single point with electric field gradients (14 atoms, 720 k-points): 14 s on 16 vCPUs (AMD EPYC).", "Our DFT code, r²SCAN single point with electric field gradients (14 atoms, 350 k-points): 28 s on 4 vCPUs (AMD EPYC).", "Together these used 5.6 vCPU-minutes."]}}